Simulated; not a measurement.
{"formula": "Al4SnTe7", "space_group": "Pmn2_1", "property": "electric field gradients and quadrupole couplings", "method": {"name": "r²SCAN+rVV10", "program": "dft", "known_error": "In our tests on 74 crystals, 83 quadrupole couplings of various elements lay typically 10% from the measured ones, and within 25% four times in five, though small ones can be far off."}, "notes": ["The gradients are for atoms at rest. Vzz is the tensor's principal value of largest size. A coupling is the size of eQVzz/h, for the isotope's tabulated quadrupole moment Q (Stone, IAEA, INDC(NDS)-0833, 2021). A site's number counts its element's sites in the structure's order.", "Spin–orbit coupling is left out, which can move the gradients at and beside Sn and Te. In our tests it moved some heavy elements' by next to nothing, and Bi's in Bi₂Se₃ by over half.", "The remaining notes are on the crystal's structure and ground state.", "The gap in r²SCAN+rVV10 is typically 20 to 30% too narrow, by our tests."], "caution": "Some of these results are doubtful; see the notes after them.", "values": {"sites": {"Al1": {"Vzz_1e21_V_per_m2": -1.34, "asymmetry": 0.02, "Vzz_axis": "towards a neighbouring Te", "isotope": "27Al", "quadrupole_coupling_size_MHz": 4.73, "highest_NQR_line_MHz": 1.42}, "Al2": {"Vzz_1e21_V_per_m2": -1.56, "asymmetry": 0.43, "Vzz_axis": "towards a neighbouring Te", "isotope": "27Al", "quadrupole_coupling_size_MHz": 5.53, "highest_NQR_line_MHz": 1.6}, "Sn": {"Vzz_1e21_V_per_m2": -11.0, "asymmetry": 0.8}, "Te1": {"Vzz_1e21_V_per_m2": -25.5, "asymmetry": 0.12}, "Te2": {"Vzz_1e21_V_per_m2": -19.1, "asymmetry": 0.13}, "Te3": {"Vzz_1e21_V_per_m2": -36.5, "asymmetry": 0.5}, "Te4": {"Vzz_1e21_V_per_m2": -22.0, "asymmetry": 0.04}}}, "structure": {"cell": {"a": 16.596, "b": 7.197, "c": 6.816}, "sites": [["Al", "4b", 0.1249, 0.161, 0], ["Al", "4b", 0.2472, 0.6788, 0.0067], ["Sn", "2a", 0, 0.4584, 0.5389], ["Te", "2a", 0, 0.3669, 0.1021], ["Te", "4b", 0.1174, 0.1564, 0.6099], ["Te", "4b", 0.1176, 0.8284, 0.1333], ["Te", "4b", 0.2396, 0.674, 0.6154]], "relaxed_in": "r²SCAN+rVV10", "starting_structure": "a calculated one from the Alexandria database"}, "ground_state": {"method": "r²SCAN+rVV10", "program": "dft", "energy_above_hull_meV_per_atom": 36, "magnetic_order": "none"}, "notes_on_the_results": {"notes": ["By Löwdin's projections, Al1's p orbital along the axis of Vzz holds 0.64 electrons, and the two across it 0.60 each on average; Al2's p orbital along the axis of Vzz holds 0.65 electrons, and the two across it 0.60 each on average. These counts move charge from anions to cations, so they compare only between sites with like neighbours, and to about 0.03 electron. In our tests an imbalance of under 0.2 electron followed the gradient poorly.", "Where the asymmetry is near 1, Vzz's sign and axis say little."]}, "run_times": {"this_property": ["r²SCAN+rVV10 single point with electric field gradients (24 atoms, 60 k-points): 29 s on 16 vCPUs (AMD EPYC).", "r²SCAN+rVV10 single point (24 atoms, 60 k-points): 46 s on 16 vCPUs (AMD EPYC).", "Together these used 20 vCPU-minutes."]}}